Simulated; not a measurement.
{"formula": "HgCr2S4", "space_group": "Fd-3m", "property": "band gap and magnetic moments under pressure", "method": {"name": "r²SCAN, from cells of slightly less and more volume with the shape and atoms relaxed, at 0 K", "program": "dft", "known_error": "In our tests of r²SCAN on nine mostly stiff crystals without moments, the gap's dE/d ln V was on average 1.0 eV from the measured one and its dE/dP 7 meV per GPa, though a soft crystal's error per GPa can be many times that, and those tests say nothing of a magnet's slopes."}, "notes": ["The slopes leave out spin–orbit coupling, which can change them.", "The remaining notes are on the crystal's structure and ground state.", "r²SCAN can choose the wrong magnetic order, or give one to a crystal that really has none."], "caution": "The crystal's structure or ground state is in some doubt; see the notes after the results.", "values": {"gap_slope_with_pressure_meV_per_GPa": -21.4, "gap_slope_with_log_volume_eV": 1.9, "least_direct_gap_slope_with_log_volume_eV": 2.13, "log_moment_slope_with_log_volume": 0.39, "hydrostatic_bulk_modulus_GPa": 88.7}, "structure": {"origin_choice": 2, "cell": {"a": 10.295}, "sites": [["Hg", "8a", 0.125, 0.125, 0.125], ["Cr", "16d", 0.5, 0.5, 0.5], ["S", "32e", 0.2658, 0.2658, 0.2658]], "relaxed_in": "r²SCAN", "starting_structure": "a calculated one from the Materials Project"}, "ground_state": {"method": "r²SCAN", "program": "dft", "energy_above_hull_meV_per_atom": 0, "band_gap_eV": 0.42, "band_gap_with_spin_orbit_eV": 0.39, "magnetic_order": "ferromagnetic"}, "notes_on_the_results": {"notes": ["With 2% less and more volume (steps of 0.02 in ln V), and the shape and atoms relaxed, in the same magnetic order, the pressure changes by +1.86 and −1.69 GPa, which is a bulk modulus of 88.7 GPa.", "The r²SCAN gap changes by −41 meV when squeezed and by +35 meV when stretched, so dE/d ln V is 1.90 eV and dE/dP is −21.4 meV per GPa.", "The least direct gap changes by −46 meV when squeezed and by +39 meV when stretched, so its dE/d ln V is 2.13 eV and its dE/dP is −24.0 meV per GPa.", "The integral of the spin density's size, which is 0.98 μB per atom, changes by −0.76% when squeezed and by +0.79% when stretched, so d ln m/d ln V is 0.39. The net moment doesn't change.", "The remaining notes are on the crystal's structure and ground state.", "The gap depends on the magnetic order: on the k-points of the final runs in r²SCAN, an order with opposed spins at +12.2 meV per Cr has a gap about 0.8 eV wider than the given order's.", "Without a U, the gap in r²SCAN of a compound with moments on an open d shell can be several times too narrow."]}, "run_times": {"this_property": ["r²SCAN relaxation in a fixed cell, 3 runs (14 atoms, 5×5×5 k-mesh, spin-polarised): from 10 s (3 steps) to 13 s (2 steps) on 16 vCPUs (AMD EPYC), summing to 33 s.", "r²SCAN single point with band energies, 3 runs (14 atoms, 5×5×5 k-mesh, spin-polarised): from 12 s to 17 s (both of those: bands at 10 k-points) on 4 vCPUs (AMD EPYC), summing to 46 s.", "Together these used 12 vCPU-minutes."]}}